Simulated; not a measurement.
{"formula": "CuPN2", "space_group": "I-42d", "property": "point defect", "of": {"defect": "Ag on Cu's site"}, "method": {"name": "HSE06 supercell at one k-point, with the atoms held where r²SCAN left them after a search in PBEsol, and corrected for its size", "program": "VASP 6.6.1, with our DFT code for the band gap and the permittivities, and pydefect 0.10.1 for the correction", "known_error": "This sort of defect wasn't checked systematically, but donors' levels deeper than 0.1 eV were 0.3 eV from measured ones on average, and anion vacancies' 0.5 eV; it binds localised holes less deeply than our study in r²SCAN, by up to 2 eV in the widest gaps."}, "notes": ["Charges from +2 to −2 were calculated, in a supercell of 96 atoms whose images lie 9.9 Å apart. There, at one mean-value k-point, away from Γ, VASP relaxed eleven defect structures with PBEsol, and then, with r²SCAN, the best at each charge that the defect held. A relaxation stops, often at its first step in the second functional, once it is predicted to gain under 4 meV more in the first or 8 meV in the second, and that gain is counted. One that runs out of steps may have up to 50 meV left. The size correction (after Kumagai and Oba) uses a static permittivity of 10.3 to 10.4 by axis.", "Where Ag has a partly filled d or f shell, its levels are less sure, since its structures and spins are r²SCAN's, and a hybrid too can misplace such a shell.", "An electron that might trap itself beside it wasn't sought. Only the nearest neighbours are listed, so longer bonds may be left out.", "The remaining notes are on the crystal's structure and ground state.", "The gap in r²SCAN is typically 20 to 30% too narrow, by our tests."], "caution": "Some of these results are doubtful; see the notes after them.", "structure": {"cell": {"a": 4.461, "c": 7.692}, "sites": [["Cu", "4a", 0, 0, 0], ["P", "4b", 0, 0, 0.5], ["N", "8d", 0.3341, 0.25, 0.125]], "relaxed_in": "r²SCAN", "starting_structure": "a calculated one from the Materials Project"}, "values": {"host_band_gap_eV": 3.29, "stable_charges": [0], "transition_levels": []}, "ground_state": {"method": "r²SCAN", "program": "our DFT code", "energy_above_hull_meV_per_atom": 16, "magnetic_order": "none"}, "notes_on_the_results": {"notes": ["VASP then ran HSE06 on two of the defect's structures and on the perfect cell, with the atoms held. Those are the states that were stable in r²SCAN or might become so, and the hybrid hasn't tested any other charge. The valence-band top is the perfect cell's highest level, moved by r²SCAN's step from its k-point to the true top, and the gap of 3.3 eV is HSE06's by our DFT code.", "The defect is neutral at every Fermi level, with no level found in the gap. No positive state was found to be stable in the gap (though the crossing (+1/0) lies only 0.03 eV inside the valence band). No negative state was found to be stable in the gap.", "Counting from the valence-band top, the study from r²SCAN's energies, in the same gap, has (+1/0) at 0.10 eV. That study's energy at a charge of +1 isn't plain r²SCAN's, whose self-interaction tends to spread a carrier. The trapped hole's energy is taken from its orbital, as calculated in the same structure without that carrier.", "At a charge of 0, it has 4 N at 2.23 Å, where Cu had 4 N at 2.09 Å.", "HSE06 often makes so wide a gap too narrow, by a few tenths of an eV or, in the widest, by over 2 eV, so levels may lie further from one edge or both than is given, and one just inside the true gap may be missed."]}, "run_times": {"this_property": ["Our DFT code, r²SCAN single point (8 atoms, 5×5×5 k-mesh): 5 s on 4 vCPUs (AMD EPYC).", "Our DFT code, HSE06 single point with band energies (8 atoms, 5×5×5 k-mesh, bands at 2 k-points): 12 s on 16 vCPUs (AMD EPYC).", "Our DFT code, r²SCAN single point with band energies (8 atoms, 245 k-points, bands at 4 k-points): 7 s on 4 vCPUs (AMD EPYC).", "Our DFT code, r²SCAN DFPT Γ-point phonons, permittivity and Born charges with their ground state (8 atoms, 200 k-points, further k-points of its own for the field's response): 14 s on 16 vCPUs (AMD EPYC).", "pydefect, finite-size charge corrections, 13 runs: 2 to 4 s each on 4 vCPUs (AMD EPYC), summing to 39 s.", "Its runs, timed or not, include those on the perfect crystal, and the semilocal search for the defect's structures."]}}